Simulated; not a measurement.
{"formula": "Mg3PtAl3Ge2", "space_group": "P-62m", "property": "plasma frequency and Fermi velocity", "method": {"name": "r²SCAN", "program": "The DFT code and BoltzTraP2 26.3.1", "known_error": "In our tests on 28 metals, its plasma frequencies missed the measured ones by 13% in the median and were mostly too high, most of all in the magnets Fe and FeSn, at 1.7 and 2.6 times the measured."}, "notes": ["BoltzTraP2 interpolated the bands from 126 irreducible k-points. The sums over the Fermi surface are at 300 K, without spin–orbit coupling. The plasma frequency is Drude's, unscreened. All electrons are taken to have one mean free path λ, which isn't calculated. Correlations that make electrons heavier are left out."], "structure": {"cell": {"a": 6.752, "c": 3.987}, "sites": [["Mg", "3f", 0.4018, 0, 0], ["Pt", "1a", 0, 0, 0], ["Al", "3g", 0.756, 0, 0.5], ["Ge", "2d", "1/3", "2/3", 0.5]], "relaxed_in": "r²SCAN", "starting_structure": "a calculated one from the Alexandria database"}, "values": {"plasma_frequency_eV": 4.29, "rms_fermi_velocity_1e5_m_per_s": 8.15, "resistivity_times_mean_free_path_1e-16_ohm_m2": 23.1, "lowest_plasma_frequency_eV": 3.72, "highest_plasma_frequency_eV": 5.25, "resistivity_times_mean_free_path_along_best_axis_1e-16_ohm_m2": 17.0, "resistivity_times_mean_free_path_along_worst_axis_1e-16_ohm_m2": 28.2}, "ground_state": {"method": "r²SCAN", "program": "dft", "energy_above_hull_meV_per_atom": 6, "magnetic_order": "none"}, "notes_on_the_results": {"notes": ["The plasma frequency is 3.72 eV in the ab plane and 5.25 along c, with a root mean square of 4.29. On their own k-mesh, these sums have 0.19 states per eV and atom at the Fermi level.", "The resistivity times λ is 28.2 × 10⁻¹⁶ Ω m² in the ab plane and 17.0 along c, with a harmonic mean of 23.1."]}, "run_times": {"this_property": ["r²SCAN single point with band energies, 2 runs (9 atoms, 360 k-points): 18 s (bands at 56 k-points) and 19 s (bands at 126 k-points) on 4 vCPUs (AMD EPYC).", "r²SCAN single point with band energies (9 atoms, 360 k-points, bands at 320 k-points): 20 s on 16 vCPUs (AMD EPYC).", "BoltzTraP2, band interpolation and Boltzmann transport, 2 runs (9 atoms, 6 bands): 12 s (126 irreducible k-points) and 16 s (56 irreducible k-points) on 4 vCPUs (AMD EPYC).", "Together these used 9.7 vCPU-minutes."]}}